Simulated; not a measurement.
{"formula": "Ag2BeSnS4", "space_group": "I-42m", "property": "piezoelectric response", "method": {"name": "r²SCAN, from the Berry phases and stresses of strained cells, the Born charges and the vibrations at Γ, at 0 K", "program": "dft", "known_error": "In our tests of r²SCAN on three crystals like wurtzite, d₃₃ was 2 to 20% from the measured one, and a soft crystal's coefficients, or those whose electrons' and atoms' parts largely cancel, can be much further off."}, "notes": ["The coefficients are the independent ones of one domain, in Voigt's notation, with x along a and y in the plane of a and b. e is for a held strain, and d for a free crystal. Both change sign in the inverted crystal.", "The values leave out spin–orbit coupling.", "The remaining notes are on the crystal's structure and ground state.", "r²SCAN puts Cu's and Ag's filled d levels too high, so such a compound's gap is typically 0.6 to 1.1 eV too narrow, and can close."], "caution": "Some of these results are doubtful; see the notes after them.", "structure": {"cell": {"a": 5.25, "c": 12.269}, "sites": [["Ag", "4d", 0, 0.5, 0.25], ["Be", "2a", 0, 0, 0], ["Sn", "2b", 0, 0, 0.5], ["S", "8i", 0.2258, 0.2258, 0.108]], "relaxed_in": "r²SCAN", "starting_structure": "a calculated one, made by putting other elements into a structure from the Materials Project or the Crystallography Open Database and relaxing it with the learned potential PET-OMat"}, "values": {"largest_longitudinal_e_C_per_m2": 0.21, "largest_longitudinal_d_pC_per_N": 3.6, "largest_shear_d_pC_per_N": 7.6, "size_of_hydrostatic_d_pC_per_N": 0.0, "largest_longitudinal_g_mV_m_per_N": 42.8, "largest_thickness_coupling_k2_percent": 0.5, "largest_shear_thickness_coupling_k2_percent": 1.6, "largest_clamped_film_e31f_C_per_m2": 0.23, "largest_harvesting_figure_GPa": 0.62, "e_C_per_m2": {"e14": 0.2, "e36": 0.14}, "d_pC_per_N": {"d14": 7.6, "d36": 3.7}, "elastic_constants_GPa": {"C11": 80.0, "C12": 59.5, "C13": 55.4, "C33": 102, "C44": 25.7, "C66": 38.9}}, "ground_state": {"method": "r²SCAN", "program": "dft", "energy_above_hull_meV_per_atom": 36, "magnetic_order": "none"}, "notes_on_the_results": {"notes": ["The longitudinal e is largest in size along (x, y, z) = (0.58, 0.58, 0.58), at +0.21 C/m². Of that, −0.67 comes from the electrons with the atoms held, and +0.88 from the atoms' shifts.", "A plate's most nearly longitudinal thickness vibration has a coupling k² of up to 0.5%, with the plate's normal along (x, y, z) = (0.57, 0.57, 0.59). Along it, the static permittivity with the cell held is 9.5, and the stiffness against stretching is 107 GPa. A shear thickness vibration's k² is up to 1.6%, with the normal along the lattice's [110]. Its motion is along (x, y, z) = (0.00, 0.00, 1.00), with an e of 0.20 C/m² in size and a stiffness at zero field of 25.7 GPa. The static permittivity along that normal is 10.0.", "In a film that its substrate holds in the plane, the transverse coefficient e₃₁,f, which is the charge on its faces for a stretch in the plane, is up to 0.23 C/m² in size, with the film's normal along (x, y, z) = (0.60, 0.60, 0.53). With that normal, e₃₁,f is −0.23 C/m² for a stretch along (x, y, z) = (−0.38, −0.38, 0.85), against −0.17 for one across that. Of the −0.23, +0.74 comes from the electrons with the atoms held, and −0.97 from the atoms' shifts. The harvesting figure e₃₁,f²/ε is up to 0.62 GPa, with the normal along (x, y, z) = (0.59, 0.59, 0.54), where the film's relative permittivity is 9.6.", "In size, the largest longitudinal d is 3.6 pC/N, along (x, y, z) = (0.58, 0.58, 0.58). The largest voltage coefficient g of a plate with electrodes on its faces, which is d over the free crystal's permittivity, both along its normal, is 42.8 mV m/N, along (x, y, z) = (0.57, 0.57, 0.60). The largest shear coefficient of any cut is 7.6 pC/N in size, with the field along a, and the shear in the plane normal to the field. The crystal isn't polar, so an equal pressure on all sides gives no polarisation.", "The electrons' and the atoms' parts largely cancel, so e and the figures that follow from it are rough."]}, "run_times": {"this_property": ["r²SCAN DFPT Γ-point phonons, permittivity and Born charges with their ground state (8 atoms, 243 k-points, further k-points of its own for the field's response): 3.4 min on 4 vCPUs (Intel Xeon 6975P-C).", "r²SCAN single point with Berry-phase polarisation, 3 runs (8 atoms, 9×9×9 k-mesh): 24 to 42 s each on 4 vCPUs (AMD EPYC), summing to 1.7 min.", "r²SCAN single point with Berry-phase polarisation, 2 runs (8 atoms, 9×9×9 k-mesh): 14 to 17 s each on 16 vCPUs (AMD EPYC).", "Together these used 29 vCPU-minutes."]}}